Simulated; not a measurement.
{"formula": "RbTi2Br9", "space_group": "P2/c", "property": "point defect", "of": {"defect": "Sr on Rb's site"}, "method": {"name": "HSE06 supercell at one k-point, with the atoms held where r²SCAN+rVV10 left them after a search in PBEsol, and corrected for its size", "program": "VASP 6.6.1, with our DFT code for the band gap and the permittivities, and pydefect 0.10.1 for the correction"}, "notes": ["Charges from +1 to −1 were calculated, in a supercell of 48 atoms whose images lie 11.6 Å apart. There, at one mean-value k-point, away from Γ, VASP relaxed eleven defect structures with PBEsol, and then, with r²SCAN+rVV10, the best at each charge that the defect held. A relaxation stops, often at its first step in the second functional, once it is predicted to gain under 4 meV more in the first or 8 meV in the second, and that gain is counted. One that runs out of steps may have up to 50 meV left. The size correction (after Kumagai and Oba) uses a static permittivity of 6.6 to 10.7 by axis.", "Only the nearest neighbours are listed, so longer bonds may be left out.", "The remaining notes are on the crystal's structure and ground state.", "The gap of a halide in r²SCAN+rVV10 is typically 25 to 35% too narrow, by our tests."], "caution": "Some of these results are doubtful; see the notes after them.", "structure": {"cell": {"a": 9.571, "b": 6.518, "c": 12.564, "beta": 113.09}, "sites": [["Rb", "2e", 0, 0.0856, 0.25], ["Ti", "4g", 0.3233, 0.245, 0.6321], ["Br", "2f", 0.5, 0.4571, 0.25], ["Br", "4g", 0.1067, 0.3985, 0.6534], ["Br", "4g", 0.2036, 0.0782, 0.0553], ["Br", "4g", 0.2944, 0.4022, 0.4541], ["Br", "4g", 0.4112, 0.0904, 0.8443]], "relaxed_in": "r²SCAN+rVV10", "starting_structure": "a guess, made by putting other elements into another crystal's structure, and relaxing or resizing it with learned potentials"}, "values": {"host_band_gap_eV": 2.69, "stable_charges": [1, 0], "further_charges_may_be_stable": true, "transition_levels": [{"charges": "+1/0", "above_valence_band_eV": 1.73, "below_conduction_band_eV": 0.96}]}, "ground_state": {"method": "r²SCAN+rVV10", "program": "our DFT code", "energy_above_hull_meV_per_atom": 5, "magnetic_order": "none"}, "notes_on_the_results": {"notes": ["VASP then ran HSE06 on three of the defect's structures and on the perfect cell, with the atoms held. Those are the states that were stable in r²SCAN or might become so, and the hybrid hasn't tested any other charge. The valence-band top is the perfect cell's highest level, moved by r²SCAN's step from its k-point to the true top, and the gap of 2.7 eV is HSE06's by our DFT code.", "As the Fermi level rises through the gap, the defect's charge goes from +1 to 0. (+1/0) lies 1.73 eV above the valence-band top and 0.96 eV below the conduction-band bottom. No negative state was found to be stable in the gap (but no starting structure put a second electron into the first one's distortion).", "Counting from the valence-band top, the study from r²SCAN+rVV10's energies, in the same gap, has (+1/0) at 1.84 eV. That study's energy at a charge of 0 isn't plain r²SCAN's, whose self-interaction tends to spread a carrier. The trapped electron's energy is taken from its orbital, as calculated in the same structure without that carrier.", "At a charge of +1, it has 7 Br at 3.11 to 3.39 Å, where Rb had 12 Br at 3.62 to 3.85 Å (of which 5 Br are now 4.26 to 4.77 Å away), and lies 1.1 Å off the site. At a charge of 0, with one unpaired electron and 94% of the atoms' spin on one Ti, it has 7 Br at 3.05 to 3.56 Å, where Rb had 12 Br at 3.62 to 3.85 Å (of which 5 Br are now 4.25 to 4.53 Å away), and lies 0.9 Å off the site.", "With self-interaction taken out, the study in r²SCAN traps an electron 0.86 eV from the conduction-band bottom, at a charge of 0. Methods can differ by half an eV or more on such a carrier, even on one structure.", "At a charge of −1 the extra electrons spread widely from each of the search's usual starting structures that settled in PBEsol, whose conduction band lies too low. So four distorted starting structures were relaxed again at a k-point where that band lies 0.06 eV higher. None gave a settled structure with those electrons localised in the gap. A DX centre isn't ruled out.", "HSE06 often makes so wide a gap too narrow, by a few tenths of an eV or, in the widest, by over 2 eV, so levels may lie further from one edge or both than is given, and one just inside the true gap may be missed."], "on_the_method": {"known_error": "Twenty donors' levels were 0.13 eV from measured ones on average, but the eight deeper than 0.1 eV were 0.3 off and the worst 1.2."}}, "run_times": {"this_property": ["Our DFT code, r²SCAN single point (24 atoms, 12 k-points): 10 s on 4 vCPUs (Intel Xeon).", "Our DFT code, r²SCAN single point (24 atoms, 60 k-points): 14 s on 16 vCPUs (Intel Xeon).", "Our DFT code, r²SCAN single point with band energies, 4 runs (24 atoms): from 10 s (45 k-points, bands at 4 k-points) to 16 s (12 k-points, bands at 55 k-points) on 16 vCPUs, summing to 54 s.", "Our DFT code, HSE06 single point with band energies (24 atoms, 12 k-points, bands at 3 k-points): 2.4 min on 32 vCPUs (Intel Xeon).", "Our DFT code, r²SCAN DFPT Γ-point phonons, permittivity and Born charges with their ground state (24 atoms, 24 k-points, further k-points of its own for the field's response): 94 s on 16 vCPUs (AMD EPYC).", "pydefect, finite-size charge corrections, 18 runs: 2 to 4 s each on 4 vCPUs, summing to 43 s.", "Its runs, timed or not, include those on the perfect crystal, and the semilocal search for the defect's structures."]}}